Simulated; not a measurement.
{"formula": "CdHF3", "space_group": "P2_1/c", "property": "effective masses", "method": {"name": "r²SCAN without spin–orbit coupling or phonons, as the bare bands' conductivity masses, averaged over each edge's carriers at 300 K", "program": "The DFT code and BoltzTraP2 26.3.1", "known_error": "We have no test on bands as narrow as its holes', whose masses depend strongly on the functional, and whose real carriers often hop as small polarons, while in our tests the electrons' masses of 12 semiconductors were 8% off HSE06's."}, "notes": ["A carrier's mass is the harmonic mean over directions.", "The distance to the next band is the least at one k-point, among the states within 0.1 eV of the edge.", "Coordinates of k are in the reciprocal axes of the conventional cell.", "The remaining notes are on the crystal's structure and ground state.", "The gap of a halide in r²SCAN is typically 25 to 35% too narrow, by our tests."], "values": {"electron_mass_mₑ": 0.47, "electron_masses_by_direction_mₑ": {"at 3° from the normal to the bc plane": 0.43, "along b": 0.47, "at 3° from c": 0.52}, "electron_density_of_states_mass_mₑ": 0.47, "effective_density_of_conduction_states_at_300_K_per_cm3": 8e+18, "conduction_bottom_at": "Γ", "distance_to_the_next_conduction_band_eV": 3.19, "hole_mass_mₑ": 12, "hole_masses_by_direction_mₑ": {"at 22° from the normal to the bc plane": 8.7, "along b": 11, "at 3° from [10−1]": 20}, "hole_density_of_states_mass_mₑ": 13, "effective_density_of_valence_states_at_300_K_per_cm3": 1.2e+21, "valence_top_at": "near k = (0.17, 0, −0.03)", "distance_to_the_next_valence_band_eV": 0.0}, "structure": {"cell": {"a": 5.792, "b": 6.549, "c": 8.127, "beta": 135.08}, "sites": [["Cd", "4e", 0.1302, 0.1462, 0.2721], ["H", "4e", 0.4818, 0.5468, 0.3329], ["F", "4e", 0.2224, 0.1157, 0.0372], ["F", "4e", 0.2526, 0.0137, 0.7312], ["F", "4e", 0.3167, 0.6616, 0.9435]], "relaxed_in": "r²SCAN", "starting_structure": "a calculated one from the Alexandria database"}, "ground_state": {"method": "r²SCAN", "program": "dft", "energy_above_hull_meV_per_atom": 21, "magnetic_order": "none"}, "run_times": {"this_property": ["r²SCAN single point with band energies, 5 runs (20 atoms, 48 k-points): from 7 s (bands at 78 k-points) to 19 s (bands at 320 k-points) on 16 vCPUs, summing to 77 s.", "r²SCAN single point with band energies, 2 runs (20 atoms, 48 k-points): 7 s (bands at 1 k-point) and 19 s (bands at 26 k-points) on 4 vCPUs (Intel Xeon).", "BoltzTraP2, band interpolation and Boltzmann transport (20 atoms, 9 bands, 615 irreducible k-points): 29 s on 4 vCPUs (AMD EPYC).", "Together these used 24 vCPU-minutes."]}}